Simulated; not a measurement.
{"formula": "C10H40Mn2N10S6Sn2", "space_group": "P-1", "property": "relaxed structure and formation energy", "method": {"name": "r²SCAN+rVV10", "program": "dft", "known_error": "On molecular and organic crystals with hydrogen in our tests, none with a Hubbard U, it put 14 formation energies 0.1 eV per atom below their measured enthalpies, and made volumes 5% too small, on average. Its competing phases and elements may have used one too. Put on one zero, their energies agreed within 0.13 meV per atom in nine of ten, but about one magnetic run in fifty ended in another state."}, "notes": ["The values with spin–orbit coupling rest on a further run, with no atom moved and the spins started along c. All the others leave it out.", "The hull is built from a list of measured and predicted phases of these elements, in the same method. Most of those were relaxed by a learned potential and then loosely by DFT, which in a few left the potential's cell as it was.", "In our tests the cohesive energies of 22 transition metals missed by 0.4 eV per atom on average, and a compound carries its elements' errors in proportion.", "The formation energy leaves out zero-point energy, which matters with so much hydrogen, and in our tests those of compounds rich in N–H bonds lay 0.06 to 0.19 eV per atom below their measured enthalpies.", "An organic compound can lie far above the hull and still keep, since its bonds change only over high barriers.", "The groups are judged by their atoms' distances, and leave out bonds to metals.", "A label such as N1 counts that element's sites, in the structure's order.", "Our list of phases has no other structure of this formula, so none was compared.", "Without a U, the gap in r²SCAN+rVV10 of a compound with moments on an open d shell can be several times too narrow.", "r²SCAN+rVV10 can choose the wrong magnetic order, or give one to a crystal that really has none."], "structure": {"cell": {"a": 8.962, "b": 9.592, "c": 10.294, "alpha": 115.36, "beta": 94.87, "gamma": 109.19}, "sites": [["N", "2i", 0.0423, 0.336, 0.3612], ["N", "2i", 0.1074, 0.6401, 0.2772], ["N", "2i", 0.2562, 0.218, 0.2011], ["N", "2i", 0.2802, 0.4096, 0.011], ["N", "2i", 0.388, 0.6099, 0.384], ["H", "2i", -0.0094, 0.608, 0.2885], ["H", "2i", 0.0284, 0.1531, 0.4327], ["H", "2i", 0.0354, 0.9261, 0.7622], ["H", "2i", 0.0755, 0.6739, 0.6519], ["H", "2i", 0.105, 0.429, 0.4683], ["H", "2i", 0.1106, 0.6783, 0.198], ["H", "2i", 0.1903, 0.7535, 0.5089], ["H", "2i", 0.2045, 0.1024, 0.1075], ["H", "2i", 0.2403, 0.0804, 0.3198], ["H", "2i", 0.2302, 0.9013, 0.4436], ["H", "2i", 0.2262, 0.4454, 0.9467], ["H", "2i", 0.2589, 0.2864, 0.9437], ["H", "2i", 0.3147, 0.303, 0.4302], ["H", "2i", 0.3793, 0.2615, 0.2108], ["H", "2i", 0.3798, 0.5979, 0.4776], ["H", "2i", 0.4382, 0.8068, 0.3318], ["H", "2i", 0.4819, 0.8775, 0.526], ["H", "2i", 0.4804, 0.6431, 0.1294], ["H", "2i", 0.4923, 0.597, 0.3605], ["H", "2i", 0.4881, 0.5264, 0.8645], ["Mn", "2i", 0.1537, 0.403, 0.193], ["Sn", "2i", 0.3334, 0.8153, 0.9225], ["C", "2i", 0.0544, 0.179, 0.3411], ["C", "2i", 0.2257, 0.1931, 0.3293], ["C", "2i", 0.2265, 0.7769, 0.419], ["C", "2i", 0.3963, 0.7781, 0.4179], ["C", "2i", 0.4583, 0.5102, 0.0627], ["S", "2i", 0.1045, 0.7817, 0.021], ["S", "2i", 0.3032, 0.5759, 0.7014], ["S", "2i", 0.4114, 0.0633, 0.8825]], "relaxed_in": "r²SCAN+rVV10", "before_relaxation": {"source": "a measured one from the Crystallography Open Database", "space_group": "P-1", "cell": {"a": 9.01, "b": 9.774, "c": 10.408, "alpha": 115.1, "beta": 94.92, "gamma": 109.75}, "sites": [["N", "2i", 0.0412, 0.3327, 0.3622], ["N", "2i", 0.1071, 0.6314, 0.2685], ["N", "2i", 0.2526, 0.2158, 0.2035], ["N", "2i", 0.2835, 0.4075, 0.0159], ["N", "2i", 0.3859, 0.6084, 0.3854], ["H", "2i", 0.0029, 0.6085, 0.28], ["H", "2i", 0.027, 0.1578, 0.4241], ["H", "2i", 0.0326, 0.9181, 0.751], ["H", "2i", 0.066, 0.6806, 0.6522], ["H", "2i", 0.0985, 0.4163, 0.4566], ["H", "2i", 0.1138, 0.6626, 0.1966], ["H", "2i", 0.1902, 0.7579, 0.4916], ["H", "2i", 0.2032, 0.1165, 0.1173], ["H", "2i", 0.2283, 0.0858, 0.3153], ["H", "2i", 0.2284, 0.8762, 0.418], ["H", "2i", 0.2313, 0.4409, 0.9628], ["H", "2i", 0.2685, 0.3008, 0.9524], ["H", "2i", 0.3019, 0.2828, 0.4211], ["H", "2i", 0.3635, 0.2573, 0.2136], ["H", "2i", 0.3813, 0.5999, 0.4698], ["H", "2i", 0.4358, 0.7964, 0.3356], ["H", "2i", 0.4716, 0.8592, 0.5094], ["H", "2i", 0.4754, 0.6315, 0.1128], ["H", "2i", 0.4781, 0.5969, 0.3602], ["H", "2i", 0.4852, 0.506, 0.8651], ["Mn", "2i", 0.153, 0.3988, 0.1948], ["Sn", "2i", 0.3344, 0.8172, 0.9219], ["C", "2i", 0.05, 0.1765, 0.3402], ["C", "2i", 0.2198, 0.1892, 0.329], ["C", "2i", 0.2253, 0.7697, 0.4079], ["C", "2i", 0.3949, 0.7717, 0.4121], ["C", "2i", 0.4595, 0.5139, 0.0625], ["S", "2i", 0.1082, 0.784, 0.02], ["S", "2i", 0.3049, 0.5829, 0.7067], ["S", "2i", 0.4125, 0.0617, 0.885]]}}, "values": {"formation_energy_eV_per_atom": -0.3, "energy_above_hull_meV_per_atom": 64, "cohesive_energy_eV_per_atom": 3.88, "band_gap_eV": 1.88, "gap_is_direct": false, "least_direct_gap_eV": 1.89, "density_g_per_cm3": 1.92, "volume_Å3_per_atom": 10.4, "magnetic_order": "antiferromagnetic", "kind_of_order_is_decided_in_this_method": true, "net_moment_μB_per_formula_unit": 0.0, "formation_energy_with_spin_orbit_eV_per_atom": -0.299, "band_gap_with_spin_orbit_eV": 1.88, "covalent_groups_of_non_metals_per_formula_unit": {"C2H8N2": 5}, "dimensions_of_bonding": 1, "is_polar": false, "nearest_neighbours_Å": {"N–H": 1.02, "H–C": 1.09, "N–Mn": 2.26, "Sn–S": 2.35}, "neighbours": {"N1, N2, N3, N4 and N5": "2 H at 1.02 to 1.03 Å (106 to 107° apart), 1 C at 1.47 Å and 1 Mn at 2.26 to 2.33 Å (C–N–Mn 108 to 115°)", "H1, H4, H8, H14 and H15": "1 N at 1.02 Å, facing 1 S at 2.53 to 2.68 Å (N–H···S 142 to 168°)", "H2, H3, H7, H9, H10, H13, H16, H17, H18 and H20": "1 C at 1.09 to 1.10 Å", "H5 and H6": "1 N at 1.02 to 1.03 Å, facing 1 S at 2.37 to 2.42 Å (N–H···S 158 to 175°)", "H11": "1 N at 1.02 Å, facing 1 S at 3.29 Å (N–H···S 139°, beyond van der Waals contact)", "H12 and H19": "1 N at 1.02 Å, facing 1 S at 2.79 Å (N–H···S 141 to 153°)", "Mn": "5 N at 2.26 to 2.33 Å and 1 S at 2.54 Å [MnN₅S octahedron, angles 76 to 104°]", "Sn": "4 S (2 at 2.35 and 2 at 2.47 Å) [SnS₄ tetrahedron, angles 94 to 115°]", "C1, C2, C3, C4 and C5": "2 H at 1.09 to 1.10 Å (107 to 108° apart), 1 N at 1.47 Å and 1 C at 1.52 Å (N–C–C 108 to 114°)", "S1": "1 Sn at 2.35 Å and 1 Mn at 2.54 Å (Sn–S–Mn 109°)", "S2": "1 Sn at 2.35 Å", "S3": "2 Sn at 2.47 Å (86° apart)"}, "shortest_distances_of_other_pairs_Å": {"Sn–Sn": 3.38, "Mn–Sn": 3.98}, "lowest_mixture_of_other_formulas": [{"formula": "NH3", "space_group": "P2_13", "share_of_atoms": 0.343, "formation_energy_eV_per_atom": -0.365, "structure_is_from": "the Materials Project"}, {"formula": "(NH4)2S", "space_group": "Fm-3m", "share_of_atoms": 0.314, "formation_energy_eV_per_atom": -0.377, "structure_is_from": "OQMD"}, {"formula": "C", "share_of_atoms": 0.121}, {"formula": "CH4", "space_group": "I-43m", "share_of_atoms": 0.107, "formation_energy_eV_per_atom": -0.258, "structure_is_from": "the Materials Project"}, {"formula": "MnS", "space_group": "F-43m", "share_of_atoms": 0.057, "formation_energy_eV_per_atom": -1.103, "structure_is_from": "the Materials Project"}, {"formula": "SnS", "space_group": "Pnma", "share_of_atoms": 0.057, "formation_energy_eV_per_atom": -0.522, "structure_is_from": "the Materials Project"}], "energy_above_that_mixture_meV_per_atom": 64}, "measured": ["Measured at 193 K: a = 9.010 Å, b = 9.774 Å, c = 10.408 Å, α = 115.10°, β = 94.92° and γ = 109.75° (Gu et al., Crystal Growth & Design, 2005; COD 4505142). The relaxed volume is 3.2% smaller. In the measured cell, the relaxed fractional coordinates put every atom but H within 0.11 Å of its measured place, and every H within 0.27 Å. A measured place of H is often rough, above all where it was found with X-rays, which hardly see H and put it too near the atom that it is bonded to."], "notes_on_the_results": {"notes": ["DFT reaches this structure both by itself and after a learned potential has taken the relaxation's first steps. No distortion of lower symmetry was looked for, except any that an order of spins or orbitals brings, so the crystal may be unstable against one.", "The lowest orders that were compared lie within 1 meV per magnetic atom of each other, so in this method the crystal would order only below about 10 K, if at all, unless other pairs of spins couple more strongly.", "Through its 5 N and 1 S, Mn shares a corner with 1 Sn. Through its 4 S, Sn shares an edge with 1 Sn, and a corner with 1 Mn. That count leaves out C.", "The strongest bonds, judged by their lengths, form chains, and the shortest contact between those is H–H at 2.12 Å. Between atoms other than H it is N–S at 3.35 Å.", "The formation energy is relative to N₂ molecules, H₂ molecules, antiferromagnetic δ-Mn (lower in r²SCAN+rVV10 than its usual form), grey Sn, graphite and orthorhombic S₈.", "The MnS in the mixture lies 13 meV per atom below its usual form, which is in space group Fm-3m (COD 9008675).", "The band gap is indirect, from the zone-boundary point k = (0.5, −0.5, 0.5) to the zone-boundary point k = (0, 0.5, −0.5). The least direct gap lies at a point near k = (0.13, −0.5, 0.25). Here k is in the reciprocal axes of the conventional cell."]}, "run_times": {"relaxation_and_ground_state": ["The learned potential PET-OMat, first guess at the structure, which DFT may not use (70 atoms): 31 s on 4 vCPUs (Intel Xeon).", "r²SCAN+rVV10 single point, 22 runs (spin-polarised): from 12 s (70 atoms, 12 k-points, light settings) to 44 s (140 atoms, 6 k-points, light settings) on 16 vCPUs (AMD EPYC), summing to 7.2 min.", "r²SCAN+rVV10 relaxation, 4 runs (70 atoms, spin-polarised): from 33 s (8 k-points, 8 steps) to 2.1 min (64 k-points, 2 steps) on 16 vCPUs (AMD EPYC), summing to 4.7 min.", "r²SCAN+rVV10 single point with band energies, 3 runs (70 atoms, spin-polarised): from 31 s (8 k-points, bands at 12 k-points) to 3.2 min (64 k-points, bands at 69 k-points) on 16 vCPUs (AMD EPYC), summing to 5.8 min.", "r²SCAN+rVV10+SOC single point with band energies (70 atoms, 8 k-points, bands at 12 k-points): 6.2 min on 16 vCPUs (AMD EPYC).", "Together these used 6.4 vCPU-hours."]}}